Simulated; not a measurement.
{"formula": "YZr4N4", "space_group": "I4/m", "property": "plasma frequency and Fermi velocity", "method": {"name": "r²SCAN", "program": "The DFT code and BoltzTraP2 26.3.1", "known_error": "In our tests on 28 metals, its plasma frequencies missed the measured ones by 13% in the median and were mostly too high, most of all in the magnets Fe and FeSn, at 1.7 and 2.6 times the measured."}, "notes": ["BoltzTraP2 interpolated the bands from 644 irreducible k-points. The sums over the Fermi surface are at 300 K, without spin–orbit coupling. The plasma frequency is Drude's, unscreened. All electrons are taken to have one mean free path λ, which isn't calculated. Correlations that make electrons heavier are left out."], "values": {"plasma_frequency_eV": 4.07, "rms_fermi_velocity_1e5_m_per_s": 5.23, "resistivity_times_mean_free_path_1e-16_ohm_m2": 16.9, "lowest_plasma_frequency_eV": 3.63, "highest_plasma_frequency_eV": 4.84, "resistivity_times_mean_free_path_along_best_axis_1e-16_ohm_m2": 13.9, "resistivity_times_mean_free_path_along_worst_axis_1e-16_ohm_m2": 19.0}, "structure": {"cell": {"a": 7.426, "c": 4.574}, "sites": [["Y", "2a", 0, 0, 0], ["Zr", "8h", 0.1847, 0.3888, 0], ["N", "8h", 0.1014, 0.6922, 0]], "relaxed_in": "r²SCAN", "starting_structure": "a calculated one from the Alexandria database"}, "ground_state": {"method": "r²SCAN", "program": "dft", "energy_above_hull_meV_per_atom": 37, "magnetic_order": "none"}, "notes_on_the_results": {"notes": ["The plasma frequency is 3.63 eV in the ab plane and 4.84 along c, with a root mean square of 4.07.", "The resistivity times λ is 19.0 × 10⁻¹⁶ Ω m² in the ab plane and 13.9 along c, with a harmonic mean of 16.9."]}, "run_times": {"this_property": ["r²SCAN single point with band energies (9 atoms, 360 k-points, bands at 94 k-points): 12 s on 4 vCPUs (AMD EPYC).", "r²SCAN single point with band energies, 4 runs (9 atoms, 360 k-points): from 7 s (bands at 320 k-points) to 14 s (bands at 644 k-points) on 16 vCPUs (AMD EPYC), summing to 40 s.", "BoltzTraP2, band interpolation and Boltzmann transport, 3 runs (9 atoms, 5 bands): from 6 s (282 irreducible k-points) to 8 s (644 irreducible k-points) on 4 vCPUs (AMD EPYC), summing to 21 s.", "Together these used 13 vCPU-minutes."]}}